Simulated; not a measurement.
{"material": "amorphous Si₇₆H₂₄ at 2.129 g/cm³", "family": "covalent amorphous films", "design": {"base": "Si", "second": "H", "second_percent": 24, "third": null, "third_percent": 0, "fourth": null, "fourth_percent": 0, "packing": 96}, "nominal_atomic_percent": {"H": 24.0, "Si": 76.0}, "method": "One cell of this glass, which learned potentials quenched from the melt and DFT then relaxed. One cell's values scatter about the glass's. Springs hindered gas molecules from forming while it was hot, and where there is Si they also hinder any O from bonding to C or H. The density is an input. So fast a quench leaves far more dangling bonds than a real film has, and the composition may really crystallise or unmix. VASP then calculated the cells in r²SCAN+rVV10 at one k-point, without spin. A cell counts as relaxed if no force is over 0.15 eV/Å. A learned potential proposes how the ions follow a strain or a field, and directions in which it slides are pinned. That can leave one cell's modulus a fifth too high. The moduli are Voigt's averages, an upper bound. Neighbours are counted within 0.4 Å of the sum of their covalent radii but not across four-membered rings, and their means are over the atoms other than hydrogen. The mean bond length averages each kind of bond's median, and leaves out bonds to hydrogen. The formation energy is from the elements' crystals and molecules, whose runs had their own cutoff and k-meshes, with no correction. The electrons' responses are plain r²SCAN's. The spectrum is of independent electrons on a finer mesh, with the empty bands raised by HSE06's shift. The index is at 633 nm, from ε∞ in a finite field, with that spectrum's dispersion. A defect's absorption can pull a cell's index below √ε∞.", "check_against_measurements": {"summary": "Against measurements on deposited films, at their measured densities, this method's mean error, and its root-mean-square error in a change, were: Young's modulus 15% high and 31% (9 cases, and 4 with no value); index 31% high and 76% (10 cases, and 7 with no value); dielectric constant κ 4% low and 23% (13 cases, and 1 with no value). Over amorphous materials of all sorts, they were 1% high and 2% for 50 bond lengths, and 1% high and 13% for 53 coordination numbers. The index did no better than predicting no change. No formation energy or thermal conductivity was compared.", "properties": {"Young's modulus": {"bar": "missed, with an error in a change of 31%, against a bar of 22% and 143% for predicting no change", "least_change_taken_as_resolved": "37%"}, "dielectric constant κ": {"bar": "missed, with an error in a change of 23%, against a bar of 15% and 40% for predicting no change", "least_change_taken_as_resolved": "27%"}, "mean bond length": {"bar": "missed, with an error in a change of 2.7% among films, against a bar of 2% and 22% for predicting no change", "least_change_taken_as_resolved": "4%"}, "mean coordination number": {"bar": "missed, with an error in a change of 13% (15% among films), against a bar of 10% and 69% for predicting no change", "least_change_taken_as_resolved": "17%"}}, "failed": {"refractive index": "an error in a change of 76%, against a bar of 3.5% and 18% for predicting no change"}}, "atoms_in_the_cell": {"H": 28, "Si": 89}, "density_g_per_cm3": 2.129, "youngs_modulus_gpa": 89.949, "mean_coordination": 4.011, "mean_bond_length_angstrom": 2.344, "formation_energy_ev_per_atom": 0.228, "pressure_gpa": 1.689, "static_dielectric_constant": 13.949, "refractive_index": 3.626, "bulk_modulus_gpa": 61.692, "shear_modulus_gpa": 35.78, "electronic_dielectric_constant": 11.951, "hse06_gap_between_levels_at_gamma_ev": 0.885, "failures": [], "structure_from_the_learned_potential": {"cubic_cell_side_angstrom": 12.539, "positions_angstrom": {"H": [[3.601, 8.722, 9.571], [6.568, 11.903, 2.634], [9.627, 1.78, 11.46], [7.51, 4.103, 3.091], [4.901, 11.245, 8.027], [7.817, 2.477, 5.128], [9.045, 5.731, 2.201], [9.995, 12.459, 9.886], [11.695, 10.826, 10.35], [4.823, 1.921, 10.824], [1.282, 11.868, 9.907], [0.58, 1.25, 10.735], [5.801, 0.858, 0.407], [10.268, 3.858, 9.178], [9.356, 5.136, 0.038], [0.706, 10.423, 11.996], [4.62, 3.906, 10.334], [7.862, 12.497, 10.633], [7.285, 4.897, 12.009], [9.481, 11.045, 5.801], [7.328, 10.782, 9.262], [11.392, 4.148, 12.071], [7.468, 12.028, 0.329], [11.497, 2.521, 9.655], [6.849, 3.137, 1.058], [4.912, 3.725, 12.23], [8.33, 1.13, 9.36], [11.753, 5.389, 8.704]], "Si": [[8.267, 8.431, 5.904], [5.068, 8.552, 9.834], [3.863, 3.311, 4.085], [9.83, 9.758, 8.128], [7.022, 12.513, 6.767], [7.486, 10.423, 7.813], [0.872, 3.786, 6.184], [0.274, 10.515, 5.212], [0.188, 1.796, 9.252], [10.359, 8.194, 4.906], [7.854, 7.954, 0.23], [3.716, 2.227, 7.753], [8.414, 6.584, 9.44], [2.35, 10.843, 9.843], [5.867, 8.722, 7.679], [4.224, 8.431, 1.858], [5.207, 0.099, 5.25], [7.807, 5.657, 5.456], [2.014, 2.184, 4.801], [9.68, 12.518, 3.439], [4.812, 6.783, 11.257], [11.555, 6.249, 4.621], [3.896, 8.971, 6.442], [10.812, 5.378, 0.154], [1.056, 0.202, 1.282], [0.164, 6.289, 9.421], [9.407, 4.772, 8.388], [3.204, 10.329, 11.934], [5.433, 1.667, 3.396], [7.13, 10.544, 2.369], [9.031, 9.671, 11.649], [9.541, 1.895, 2.166], [10.368, 11.309, 0.153], [3.161, 11.851, 1.202], [3.453, 4.792, 2.347], [0.246, 1.743, 12.302], [10.967, 0.996, 6.271], [7.346, 2.785, 2.417], [2.146, 9.531, 7.919], [10.893, 11.456, 9.27], [4.616, 1.12, 1.268], [9.378, 10.711, 2.126], [7.345, 3.725, 8.093], [6.06, 9.28, 0.786], [0.602, 7.736, 7.605], [1.546, 11.514, 6.837], [4.754, 10.413, 4.802], [9.889, 8.327, 9.991], [11.192, 3.177, 5.542], [1.287, 5.277, 1.416], [11.513, 9.154, 6.623], [12.514, 10.745, 0.728], [7.127, 6.827, 7.438], [11.651, 7.139, 11.29], [11.327, 3.012, 3.181], [5.023, 1.345, 9.475], [12.304, 0.051, 7.895], [4.745, 3.726, 6.206], [3.099, 8.043, 12.456], [3.819, 3.253, 0.567], [7.01, 3.518, 5.84], [1.701, 3.225, 8.334], [1.531, 9.129, 3.792], [5.457, 5.191, 7.88], [4.524, 6.656, 3.287], [1.846, 4.787, 10.018], [0.065, 8.768, 1.987], [0.92, 7.355, 0.334], [1.08, 6.174, 5.812], [4.442, 11.69, 9.389], [8.603, 7.145, 2.242], [7.483, 11.392, 11.521], [1.641, 3.703, 12.199], [7.14, 1.493, 8.557], [9.021, 12.465, 5.631], [0.51, 1.402, 3.211], [3.101, 0.62, 6.195], [6.77, 9.337, 4.346], [2.877, 7.426, 4.887], [11.79, 12.414, 4.374], [6.849, 7.039, 3.8], [3.353, 10.283, 2.938], [7.087, 6.244, 11.406], [4.106, 5.188, 9.807], [10.333, 8.704, 2.704], [11.718, 5.177, 2.41], [10.417, 1.198, 0.041], [10.028, 5.101, 6.066], [5.429, 10.404, 11.193]]}}, "structure_relaxed_by_dft": {"cubic_cell_side_angstrom": 12.539, "positions_angstrom": {"H": [[3.623, 8.766, 9.631], [6.593, 11.855, 2.71], [9.611, 1.809, 11.446], [7.53, 4.13, 3.104], [4.579, 11.504, 7.659], [7.813, 2.511, 5.131], [9.139, 5.695, 2.266], [10.087, 12.46, 9.919], [11.68, 10.68, 10.234], [4.634, 1.774, 10.814], [1.241, 11.818, 9.882], [0.603, 1.169, 10.74], [5.813, 0.903, 0.38], [10.262, 3.843, 9.177], [9.362, 5.034, 0.048], [0.703, 10.436, 11.982], [4.533, 3.855, 10.314], [8.009, 12.526, 10.709], [7.295, 4.877, 12.063], [9.461, 11.047, 5.84], [7.222, 10.899, 9.423], [11.464, 4.163, 12.035], [7.445, 12.084, 0.385], [11.496, 2.485, 9.666], [6.847, 3.15, 1.054], [4.949, 3.73, 12.212], [8.3, 1.119, 9.368], [11.756, 5.32, 8.665]], "Si": [[8.482, 8.437, 6.063], [5.102, 8.619, 9.877], [3.842, 3.338, 4.058], [9.67, 9.737, 8.062], [6.99, 0.039, 6.801], [7.369, 10.557, 7.972], [0.862, 3.768, 6.18], [0.265, 10.507, 5.176], [0.185, 1.768, 9.231], [10.432, 8.166, 4.832], [7.866, 7.942, 0.29], [3.724, 2.222, 7.709], [8.396, 6.584, 9.489], [2.37, 10.855, 9.802], [5.881, 8.776, 7.721], [4.262, 8.428, 1.859], [5.209, 0.113, 5.238], [7.802, 5.7, 5.504], [2.006, 2.178, 4.778], [9.658, 12.516, 3.471], [4.823, 6.789, 11.236], [11.595, 6.219, 4.618], [3.908, 8.972, 6.461], [10.81, 5.355, 0.132], [1.086, 0.201, 1.255], [0.118, 6.269, 9.386], [9.392, 4.775, 8.414], [3.246, 10.354, 11.892], [5.431, 1.684, 3.392], [7.147, 10.481, 2.461], [9.006, 9.707, 11.708], [9.52, 1.88, 2.168], [10.377, 11.321, 0.176], [3.195, 11.839, 1.196], [3.478, 4.818, 2.31], [0.238, 1.753, 12.269], [10.986, 0.975, 6.265], [7.338, 2.812, 2.424], [2.131, 9.503, 7.921], [10.857, 11.396, 9.21], [4.628, 1.128, 1.255], [9.385, 10.706, 2.147], [7.308, 3.742, 8.146], [6.085, 9.31, 0.801], [0.573, 7.724, 7.579], [1.565, 11.485, 6.798], [4.818, 10.386, 4.819], [9.804, 8.373, 10.005], [11.176, 3.165, 5.556], [1.301, 5.3, 1.383], [11.479, 9.177, 6.604], [12.527, 10.76, 0.721], [7.113, 6.853, 7.499], [11.593, 7.148, 11.253], [11.308, 3.007, 3.18], [4.931, 1.249, 9.453], [12.323, 12.537, 7.88], [4.753, 3.741, 6.177], [3.137, 8.051, 12.446], [3.834, 3.263, 0.536], [7.024, 3.545, 5.88], [1.712, 3.216, 8.329], [1.557, 9.126, 3.781], [5.423, 5.212, 7.883], [4.56, 6.663, 3.291], [1.824, 4.805, 10.001], [0.119, 8.773, 1.948], [0.928, 7.379, 0.258], [1.106, 6.152, 5.798], [4.475, 11.567, 9.166], [8.657, 7.104, 2.265], [7.472, 11.456, 11.567], [1.646, 3.712, 12.171], [7.079, 1.52, 8.623], [8.997, 12.473, 5.677], [0.505, 1.411, 3.172], [3.089, 0.611, 6.166], [6.89, 9.31, 4.474], [2.913, 7.417, 4.896], [11.794, 12.412, 4.339], [6.874, 7.046, 3.819], [3.403, 10.28, 2.949], [7.082, 6.23, 11.466], [4.089, 5.179, 9.809], [10.386, 8.695, 2.645], [11.742, 5.161, 2.392], [10.395, 1.197, 0.02], [10.021, 5.098, 6.094], [5.449, 10.445, 11.228]]}}, "run_times": ["melt and quenches on learned NEPs in LAMMPS, and an anneal on PET-MAD-S 1.6, 6 runs (117 to 123 atoms): 2,777 to 6,977 s each on 4 vCPUs (AMD EPYC, Intel Xeon).", "r²SCAN+rVV10 relaxation in VASP, 6 runs (117 to 123 atoms): 360 to 848 s each on 16 vCPUs (AMD EPYC, Intel Xeon).", "r²SCAN response to a field in VASP, 3 runs (117 atoms): 758 to 1,471 s each on 16 vCPUs (AMD EPYC).", "r²SCAN+rVV10 force constants in VASP, 3 runs (117 atoms): 397 to 498 s each on 16 vCPUs (AMD EPYC).", "r²SCAN+rVV10 elastic constants in VASP, 6 runs (117 to 123 atoms): 629 to 1,508 s each on 16 vCPUs (AMD EPYC, Intel Xeon).", "HSE06 levels in VASP, 4 runs (117 atoms): 71 to 104 s each on 16 vCPUs (AMD EPYC).", "r²SCAN optical spectrum in VASP, 4 runs (117 atoms): 164 to 362 s each on 16 vCPUs (AMD EPYC, Intel Xeon).", "r²SCAN response to a field in VASP, with no result: 73 s on 16 vCPUs (AMD EPYC)."]}